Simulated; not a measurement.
{"series": "recombinative desorption, as the site changes (reaction: H* + H* → H₂(g); crystal: Si; face: (001)-2×1; cover of the other sites: none; top layers: with its top layer of Ge)", "what_changes": "the site", "about": "These values are gathered from the members' own records, and the series may have further members that aren't given here. A pair of members is compared in the methods that have both. The methods disagree on it if two put it in opposite orders, each by more than any stated margin, and it's otherwise too close to tell if one is within that margin. Signs are counted likewise. A percentage is null where the mean size is within the margin. Agreement between methods doesn't show that they're right.", "quantities": [{"quantity": "the barrier from the lowest earlier minimum on the surface to the saddle, in eV", "methods_and_checks": ["Plane-wave PAW DFT on slabs in the DFT code, with no zero-point terms. A learned potential proposed the structures, r²SCAN+rVV10 converged them, and any other method is a single point on those. This sort of step missed our check against measurements. Against 6 measured barriers to the desorption of H₂ from Si, Ge and diamond, and of HCl and HBr from Ge, with zero-point terms added and the lowest of our mechanisms for each, r²SCAN+rVV10 was off by 0.33 eV on average (15% of their mean size), and too high in 4. On the same structures the error was 0.34 eV (15%) in HSE06-D3(BJ), 0.43 eV (19%) in rev-vdW-DF2, 0.49 eV (21%) in RPBE. Of 8 differences over 0.3 eV between those cases, r²SCAN+rVV10 had the right sign in 8, and was off by 0.63 eV (39%) on average. Most of the references rest on desorption peaks with an assumed prefactor, and are uncertain by about 15%. The largest misses, on diamond, are each for one mechanism. RPBE has no dispersion term, so can put a state that dispersion binds, as it does a large adsorbed molecule, far too high. The methods' agreement is therefore also counted without it."], "members": [{"member": "at neighbouring atoms of two dimers in one row (Ge–H and Ge–H)", "note": "Its own record lists a doubt.", "r²SCAN+rVV10": 1.5, "HSE06-D3(BJ)": 1.57, "rev-vdW-DF2": 1.28, "RPBE": 1.32}, {"member": "at the two atoms of one dimer (Ge–H and Ge–H)", "note": "Its own record lists a doubt.", "r²SCAN+rVV10": 2.01, "HSE06-D3(BJ)": 2.02, "rev-vdW-DF2": 1.78, "RPBE": 1.81}], "agreement": {"margin": 0.03, "all methods but RPBE": {"on_each_member's_sign": {"agree": 2, "disagree": 0}, "on_each_pair's_order": {"agree": 1, "disagree": 0}}, "all methods": {"on_each_member's_sign": {"agree": 2, "disagree": 0}, "on_each_pair's_order": {"agree": 1, "disagree": 0}}, "HSE06-D3(BJ) against r²SCAN+rVV10": {"on_each_member's_sign": {"agree": 2, "disagree": 0}, "on_each_pair's_order": {"agree": 1, "disagree": 0}, "mean_difference": 0.04, "mean_absolute_difference_as_percent_of_the_mean_size": 2.3, "mean_absolute_difference_in_changes_between_members_as_percent_of_their_mean_size": 11.8}, "rev-vdW-DF2 against r²SCAN+rVV10": {"on_each_member's_sign": {"agree": 2, "disagree": 0}, "on_each_pair's_order": {"agree": 1, "disagree": 0}, "mean_difference": -0.225, "mean_absolute_difference_as_percent_of_the_mean_size": 12.8, "mean_absolute_difference_in_changes_between_members_as_percent_of_their_mean_size": 2.0}, "RPBE against r²SCAN+rVV10": {"on_each_member's_sign": {"agree": 2, "disagree": 0}, "on_each_pair's_order": {"agree": 1, "disagree": 0}, "mean_difference": -0.19, "mean_absolute_difference_as_percent_of_the_mean_size": 10.8, "mean_absolute_difference_in_changes_between_members_as_percent_of_their_mean_size": 3.9}}}, {"quantity": "the largest rise on the whole way from the reactants to the products, any desorption included, in eV", "methods_and_checks": ["Plane-wave PAW DFT on slabs in the DFT code, with no zero-point terms. A learned potential proposed the structures, r²SCAN+rVV10 converged them, and any other method is a single point on those. This sort of step missed our check against measurements. Against 6 measured barriers to the desorption of H₂ from Si, Ge and diamond, and of HCl and HBr from Ge, with zero-point terms added and the lowest of our mechanisms for each, r²SCAN+rVV10 was off by 0.33 eV on average (15% of their mean size), and too high in 4. On the same structures the error was 0.34 eV (15%) in HSE06-D3(BJ), 0.43 eV (19%) in rev-vdW-DF2, 0.49 eV (21%) in RPBE. Of 8 differences over 0.3 eV between those cases, r²SCAN+rVV10 had the right sign in 8, and was off by 0.63 eV (39%) on average. Most of the references rest on desorption peaks with an assumed prefactor, and are uncertain by about 15%. The largest misses, on diamond, are each for one mechanism. RPBE has no dispersion term, so can put a state that dispersion binds, as it does a large adsorbed molecule, far too high. The methods' agreement is therefore also counted without it."], "members": [{"member": "at neighbouring atoms of two dimers in one row (Ge–H and Ge–H)", "note": "Its own record lists a doubt.", "r²SCAN+rVV10": 1.5, "HSE06-D3(BJ)": 1.57, "rev-vdW-DF2": 1.28, "RPBE": 1.32}, {"member": "at the two atoms of one dimer (Ge–H and Ge–H)", "note": "Its own record lists a doubt.", "r²SCAN+rVV10": 2.01, "HSE06-D3(BJ)": 2.02, "rev-vdW-DF2": 1.78, "RPBE": 1.81}], "agreement": {"margin": 0.03, "all methods but RPBE": {"on_each_member's_sign": {"agree": 2, "disagree": 0}, "on_each_pair's_order": {"agree": 1, "disagree": 0}}, "all methods": {"on_each_member's_sign": {"agree": 2, "disagree": 0}, "on_each_pair's_order": {"agree": 1, "disagree": 0}}, "HSE06-D3(BJ) against r²SCAN+rVV10": {"on_each_member's_sign": {"agree": 2, "disagree": 0}, "on_each_pair's_order": {"agree": 1, "disagree": 0}, "mean_difference": 0.04, "mean_absolute_difference_as_percent_of_the_mean_size": 2.3, "mean_absolute_difference_in_changes_between_members_as_percent_of_their_mean_size": 11.8}, "rev-vdW-DF2 against r²SCAN+rVV10": {"on_each_member's_sign": {"agree": 2, "disagree": 0}, "on_each_pair's_order": {"agree": 1, "disagree": 0}, "mean_difference": -0.225, "mean_absolute_difference_as_percent_of_the_mean_size": 12.8, "mean_absolute_difference_in_changes_between_members_as_percent_of_their_mean_size": 2.0}, "RPBE against r²SCAN+rVV10": {"on_each_member's_sign": {"agree": 2, "disagree": 0}, "on_each_pair's_order": {"agree": 1, "disagree": 0}, "mean_difference": -0.19, "mean_absolute_difference_as_percent_of_the_mean_size": 10.8, "mean_absolute_difference_in_changes_between_members_as_percent_of_their_mean_size": 3.9}}}, {"quantity": "the reaction energy, in eV", "methods_and_checks": ["Plane-wave PAW DFT on slabs in the DFT code, with no zero-point terms. A learned potential proposed the structures, r²SCAN+rVV10 converged them, and any other method is a single point on those. This sort of step missed our check against measurements. Against 6 measured barriers to the desorption of H₂ from Si, Ge and diamond, and of HCl and HBr from Ge, with zero-point terms added and the lowest of our mechanisms for each, r²SCAN+rVV10 was off by 0.33 eV on average (15% of their mean size), and too high in 4. On the same structures the error was 0.34 eV (15%) in HSE06-D3(BJ), 0.43 eV (19%) in rev-vdW-DF2, 0.49 eV (21%) in RPBE. Of 8 differences over 0.3 eV between those cases, r²SCAN+rVV10 had the right sign in 8, and was off by 0.63 eV (39%) on average. Most of the references rest on desorption peaks with an assumed prefactor, and are uncertain by about 15%. The largest misses, on diamond, are each for one mechanism. RPBE has no dispersion term, so can put a state that dispersion binds, as it does a large adsorbed molecule, far too high. The methods' agreement is therefore also counted without it."], "members": [{"member": "at neighbouring atoms of two dimers in one row (Ge–H and Ge–H)", "note": "Its own record lists a doubt.", "r²SCAN+rVV10": 0.99, "HSE06-D3(BJ)": 0.91, "rev-vdW-DF2": 0.49, "RPBE": 0.31}, {"member": "at the two atoms of one dimer (Ge–H and Ge–H)", "note": "Its own record lists a doubt.", "r²SCAN+rVV10": 1.27, "HSE06-D3(BJ)": 1.26, "rev-vdW-DF2": 0.92, "RPBE": 0.76}], "agreement": {"margin": 0.03, "all methods but RPBE": {"on_each_member's_sign": {"agree": 2, "disagree": 0}, "on_each_pair's_order": {"agree": 1, "disagree": 0}}, "all methods": {"on_each_member's_sign": {"agree": 2, "disagree": 0}, "on_each_pair's_order": {"agree": 1, "disagree": 0}}, "HSE06-D3(BJ) against r²SCAN+rVV10": {"on_each_member's_sign": {"agree": 2, "disagree": 0}, "on_each_pair's_order": {"agree": 1, "disagree": 0}, "mean_difference": -0.045, "mean_absolute_difference_as_percent_of_the_mean_size": 4.0, "mean_absolute_difference_in_changes_between_members_as_percent_of_their_mean_size": 25.0}, "rev-vdW-DF2 against r²SCAN+rVV10": {"on_each_member's_sign": {"agree": 2, "disagree": 0}, "on_each_pair's_order": {"agree": 1, "disagree": 0}, "mean_difference": -0.425, "mean_absolute_difference_as_percent_of_the_mean_size": 37.6, "mean_absolute_difference_in_changes_between_members_as_percent_of_their_mean_size": 53.6}, "RPBE against r²SCAN+rVV10": {"on_each_member's_sign": {"agree": 2, "disagree": 0}, "on_each_pair's_order": {"agree": 1, "disagree": 0}, "mean_difference": -0.595, "mean_absolute_difference_as_percent_of_the_mean_size": 52.7, "mean_absolute_difference_in_changes_between_members_as_percent_of_their_mean_size": 60.7}}}]}